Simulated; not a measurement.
{"title": "Si dissolved in Ru", "series": ["Guests in Ru, on the host's site", "Si in elemental metals, on the host's site"], "method": "Plane-wave PAW DFT in our DFT code, in a neutral periodic cell of the ideal crystal, of fixed size, at 0 K, with no zero-point energy or spin–orbit coupling. The learned potential PET-OMat-S 1.0 proposed starting structures, and gives none of the values. r²SCAN relaxed them with quicker settings: a 3×3×2 k-mesh, a smearing of 0.2 eV, coarser grids, larger cores for a host's late metals, and plane waves that fade out around 390 eV. r²SCAN's energies are single points at those structures, on a 6×6×5 mesh (interpolated from a coarser one) with that cutoff at 450 eV and a search for lower electronic and magnetic states, and are extrapolated from a smearing of 0.1 eV to none. PBEsol, RPBE and optB86b-vdW gave single points on the coarse mesh, with spin only where r²SCAN has moments and with those structures stretched to each one's own lattice, and take r²SCAN's correction for the mesh.", "definitions": "A solution energy is that of putting one guest atom in the crystal, and is positive where that costs energy. The guest comes from diamond-cubic Si. A removed host atom joins the host. A relaxation volume is by how much the defect would swell the crystal at a fixed shape (which the bulk modulus also assumes), from the cell's pressure. The strain energy is roughly what that swelling would take off the solution energy, and hasn't been taken off. A route's highest saddle includes the making of any vacancy, and so is its activation energy in equilibrium, along its easiest direction. Routes and sites that aren't listed aren't compared, and may be lower.", "known_errors": "These solution energies haven't been checked against measurements. In metals, solutes' activation energies by vacancies were on average 6% off the measured ones, and their differences 74%. That misses our mark for the differences. In tests, a final mesh 1.6 times as dense moved 9 solution energies by 0.03 eV on average (0.9% of their size, and 0.06 eV at most). Cells of twice the size moved 15 solution energies by 0.05 eV on average (1.4% of their size, and 0.19 eV at most). VASP in our DFT code's place moved 9 solution energies by 0.01 eV on average (0.3% of their size, and 0.03 eV at most).", "host": {"name": "Ru", "structure": "hexagonal close-packed", "space_group": "P6_3/mmc (194)", "r²SCAN lattice constants, Å": [2.704, 2.704, 4.263], "r²SCAN bulk modulus, GPa": 338, "supercell": "96 sites, at least 10.82 Å from their images"}, "sites": {"on the Ru site": {"solution energy, eV": {"r²SCAN": -0.54, "PBEsol": -0.65, "RPBE": -0.5, "optB86b-vdW": -0.44}, "agreement": "r²SCAN, PBEsol, RPBE and optB86b-vdW put it from -0.65 to -0.44 eV, a spread of 39% of r²SCAN's value.", "in r²SCAN": {"guest's nearest atoms' distances, Å": {"Ru": [2.64, 2.64, 2.64, 2.64, 2.64, 2.64, 2.71, 2.71, 2.71, 2.72, 2.72, 2.72]}, "guest's Bader charge, e": 0.37, "guest's Bader volume, Å³": 11.6, "guest's moment, μB": 0.0, "relaxation volume, Å³": -1.0, "those distances in the perfect crystal, Å": {"Ru": [2.64, 2.64, 2.64, 2.64, 2.64, 2.64, 2.7, 2.7, 2.7, 2.7, 2.7, 2.7]}, "guest's distance from the site, Å": 0.0, "largest move of a host atom, Å": 0.02, "strain energy of the fixed cell, eV": 0.0, "atoms around the guest (x y z from it, Å)": "Ru 0.00 1.55 -2.13; Ru -1.35 -0.78 -2.13; Ru 1.34 -0.78 -2.13; Ru 1.34 -0.77 2.13; Ru 0.00 1.55 2.13; Ru -1.35 -0.78 2.13; Ru 1.34 -2.36 0.00; Ru 1.37 2.34 0.00; Ru 2.71 0.01 0.00; Ru -2.72 0.01 0.00; Ru -1.35 -2.36 0.00; Ru -1.37 2.35 0.00"}}}, "compared": {"each route's highest saddle over the guest on its lowest site, eV": {"by vacancies": {"r²SCAN": 4.26, "PBEsol": 4.56, "RPBE": 3.94, "optB86b-vdW": 4.34}}}, "run_times": ["r²SCAN relaxation of the perfect supercell, in our DFT code (96 atoms): 94 s on 16 vCPUs (AMD EPYC).", "r²SCAN single points at the full cutoff, on the fine mesh with a search for lower electronic states, and on the coarse mesh, in our DFT code, 2 runs (96 atoms): 882 to 1,723 s each on 16 vCPUs (AMD EPYC).", "single points in PBEsol, RPBE, optB86b-vdW, in our DFT code, 2 runs (96 atoms): 190 to 220 s each on 8 vCPUs (AMD EPYC).", "relaxations of a reference crystal or molecule in each functional, in our DFT code, 4 runs (2 to 8 atoms): 6 to 13 s each on 8 vCPUs (AMD EPYC).", "a search for single sites' forms with the learned potential PET-OMat-S 1.0, which only proposes structures (96 atoms): 73 s on 4 vCPUs (AMD EPYC).", "r²SCAN relaxations of one site, in our DFT code (96 atoms): 103 s on 8 vCPUs (AMD EPYC)."]}